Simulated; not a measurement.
{"formula": "HfMn2", "space_group": "P6_3/mmc", "property": "relaxed structure and ground state", "method": {"name": "optB88-vdW", "program": "VASP 6.6.1", "in_general": "The crystal is relaxed with density functional theory in VASP, a plane-wave PAW code, using optB88-vdW, a nonlocal van der Waals functional, with spin. DFT starts from a learned potential's guess (PET-MAD or PET-OMat) where that lies near the starting structure, and from the starting structure too where the guess goes far. A few collinear magnetic orders are tried wherever a moment survives, and the relaxation keeps the starting symmetry unless such an order lowers it. All this is at 0 K, for perfectly ordered crystals, without zero-point energy, spin–orbit coupling or a Hubbard U. VASP gives the energies, forces and stresses, and our own optimiser moves the atoms and the cell, with the stress corrected for the finite cutoff.", "caveats": ["This functional's exchange is a GGA's, which makes a magnetic insulator's gap far too narrow, or closes it. In our test rev-vdW-DF2 gave NiCl₂ 1.0 eV, where HSE06 gave 4.2."]}, "notes": ["This functional's exchange is a GGA's, which makes a magnetic insulator's gap far too narrow, or closes it. In our test rev-vdW-DF2 gave NiCl₂ 1.0 eV, where HSE06 gave 4.2."], "values": {"volume_Å3_per_atom": 13.93, "density_g_per_cm3": 11.46, "formation_energy_eV_per_atom": -0.288, "band_gap_eV": 0.0, "magnetic_order": "ferromagnetic", "net_spin_moment_μB_per_formula_unit": 1.1, "largest_atomic_spin_moment_μB": 1.03}, "structure": {"cell": {"a": 4.873, "c": 8.127}, "sites": [["Hf", "4f", "1/3", "2/3", 0.0637], ["Mn", "2a", 0, 0, 0], ["Mn", "6h", 0.8291, 0.6582, 0.25]], "relaxed_in": "optB88-vdW", "starting_structure": "a measured one from the Crystallography Open Database", "before_relaxation": {"space_group": "P6_3/mmc", "cell": {"a": 4.995, "c": 8.213}, "sites": [["Hf", "4f", "1/3", "2/3", 0.063], ["Mn", "2a", 0, 0, 0], ["Mn", "6h", 0.833, 0.666, 0.25]]}}, "measured": ["Measured at an unlisted temperature: a = 4.995 Å and c = 8.213 Å (Wernick and Haszko, Journal of Physics and Chemistry of Solids 18, 207, 1961; COD 1523075). The relaxed volume is 5.8% smaller. In the measured cell, the relaxed fractional coordinates put every atom within 0.04 Å of its measured place."], "notes_on_the_results": {"notes": ["Relaxed HfMn₂: space group P6_3/mmc, 12 atoms in the primitive cell, 13.93 Å³ per atom, 11.46 g/cm³", "Neighbours: Hf has 12 Mn (3 at 2.86, 6 at 2.87 and 3 at 2.89 Å) and 4 Hf (3 at 3.00 and 1 at 3.03 Å). Mn1 has 6 Mn at 2.49 Å and 6 Hf at 2.86 Å [icosahedron]. Mn2 has 6 Mn (2 at 2.38, 2 at 2.49 and 2 at 2.50 Å) and 6 Hf (4 at 2.87 and 2 at 2.89 Å) [icosahedron].", "Formation energy: −0.288 eV per atom, from hcp Hf (space group P6_3/mmc) and antiferromagnetic γ-Mn (space group I4/mmm, not its usual form).", "Magnetism: undecided, since the lowest states are too close to rank with confidence. The results here are for one of them, which is ferromagnetic, with a net moment of 1.10 μB per formula unit (μ₀M = 0.307 T). The moments within atomic spheres, whose radii are about 0.4 of each atom's shortest bond and so grow with it, are Hf −0.09, Mn1 1.03, Mn2 0.47 μB.", "This is the lowest state found from 30 collinear starts. On the structure relaxed from parallel spins, rougher runs with fewer k-points give the states these energies in meV per magnetic atom, by the share of pairs that are opposed: parallel, 0; none of Mn2–Mn2 at 2.37 Å, half of Mn1–Mn2 at 2.49 Å, all of Mn1–Mn1 at 4.06 Å, half of Mn1–Mn2 at 4.21 Å and 2/3 of Mn1–Mn1 at 4.87 Å (0.2 to 1.2 μB on only 3/4 of the Mn), +5.2; all of Mn1–Mn1 at 4.06 Å and none at 4.87 Å (0.6 μB on only 1/4 of the Mn), +18.5; all of Mn2–Mn2 at 2.37 Å, half of Mn1–Mn2 at 2.49 Å, all of Mn1–Mn1 at 4.06 Å, half of Mn1–Mn2 at 4.21 Å and none of Mn1–Mn1 at 4.87 Å (0.2 μB on only half of the Mn), +21. The list leaves out further states, from +19.8 up. The atoms that count as magnetic here are 1/4 of the Mn.", "Band gap (optB88-vdW): none, so it is a metal. The density of states at the Fermi level, averaged over about 0.1 eV, is 1.24 per eV per atom. Its spin polarisation is 33%, in favour of the majority spin."]}, "run_times": {"this_calculation": ["VASP, optB88-vdW single point, 31 runs (12 atoms): from 87 s (196 k-points, light settings) to 42 min (196 k-points, spin-polarised, light settings) on 16 vCPUs, summing to 5.9 h.", "VASP, optB88-vdW single point, 4 runs (24 atoms, 96 k-points, spin-polarised, light settings): 15 to 82 min each on 32 vCPUs (AMD EPYC), summing to 2.6 h.", "The learned potential PET-OMat, finite-difference Hessian to precondition DFT's relaxation, 10 runs: from 9 s (12 atoms) to 18 s (24 atoms) on 4 vCPUs (AMD EPYC), summing to 1.8 min.", "VASP, optB88-vdW relaxation, 7 runs (12 atoms, spin-polarised): from 11 min (144 k-points, 4 steps) to 98 min (144 k-points, 9 steps) on 16 vCPUs (AMD EPYC), summing to 4.4 h.", "VASP, optB88-vdW relaxation, 3 runs (24 atoms, spin-polarised): from 45 min (60 k-points, 3 steps) to 81 min (160 k-points, 3 steps) on 32 vCPUs (AMD EPYC), summing to 3.3 h.", "VASP, optB88-vdW single point with band energies (12 atoms, 320 k-points, bands at 178 k-points, spin-polarised): 20 min on 16 vCPUs (AMD EPYC).", "Together these used 359 vCPU-hours."]}}